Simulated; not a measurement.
{"formula": "Hf2Pt4Zn3", "space_group": "C2/m", "property": "plasma frequency and Fermi velocity", "method": {"name": "r²SCAN", "program": "The DFT code and BoltzTraP2 26.3.1", "known_error": "In our tests on 28 metals, its plasma frequencies missed the measured ones by 13% in the median and were mostly too high, most of all in the magnets Fe and FeSn, at 1.7 and 2.6 times the measured."}, "notes": ["BoltzTraP2 interpolated the bands from 1214 irreducible k-points. The sums over the Fermi surface are at 300 K, without spin–orbit coupling. The plasma frequency is Drude's, unscreened. All electrons are taken to have one mean free path λ, which isn't calculated. Correlations that make electrons heavier are left out."], "structure": {"cell": {"a": 8.701, "b": 4.042, "c": 8.46, "beta": 107.51}, "sites": [["Hf", "4i", 0.3171, 0, 0.7759], ["Pt", "4i", 0.0276, 0, 0.3355], ["Pt", "4i", 0.3435, 0, 0.1101], ["Zn", "2a", 0, 0, 0], ["Zn", "4i", 0.3509, 0, 0.4444]], "relaxed_in": "r²SCAN", "starting_structure": "a calculated one from the Alexandria database"}, "values": {"plasma_frequency_eV": 4.08, "rms_fermi_velocity_1e5_m_per_s": 6.04, "resistivity_times_mean_free_path_1e-16_ohm_m2": 19.0, "lowest_plasma_frequency_eV": 2.81, "highest_plasma_frequency_eV": 5.09, "resistivity_times_mean_free_path_along_best_axis_1e-16_ohm_m2": 12.5, "resistivity_times_mean_free_path_along_worst_axis_1e-16_ohm_m2": 37.7}, "ground_state": {"method": "r²SCAN", "program": "dft", "energy_above_hull_meV_per_atom": 52, "magnetic_order": "none"}, "notes_on_the_results": {"notes": ["The plasma frequency is 5.09 eV at 10° from [10−1], 4.01 along b and 2.81 at 8° from [101], with a root mean square of 4.08. On their own k-mesh, these sums have 0.27 states per eV and atom at the Fermi level.", "The resistivity times λ is 12.5 × 10⁻¹⁶ Ω m² at 9° from [10−1], 19.5 along b and 37.7 at 7° from [101], with a harmonic mean of 19.0."]}, "run_times": {"this_property": ["r²SCAN single point with band energies, 5 runs (9 atoms, 300 k-points): from 11 s (bands at 164 k-points) to 32 s (bands at 1,214 k-points) on 16 vCPUs (AMD EPYC), summing to 97 s.", "BoltzTraP2, band interpolation and Boltzmann transport, 3 runs (9 atoms, 4 bands): from 4 s (164 irreducible k-points) to 9 s (1,214 irreducible k-points) on 4 vCPUs (AMD EPYC), summing to 17 s.", "Together these used 27 vCPU-minutes."]}}